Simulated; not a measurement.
{"formula": "C14H12N2O10Zn", "space_group": "P2_1/c", "property": "Bader charges", "method": {"name": "r²SCAN+rVV10, with Bader's analysis of the density", "program": "our DFT code", "known_error": "In our tests on over 100 crystals, our DFT code's and VASP's mean charges of an element differed by 0.01 e in the median, and by about 0.3 e at most, in perchlorates, where our DFT code's match a calculation with all the electrons."}, "notes": ["Sites are numbered by element in the order of the structure's list, and are given only where an element's atoms differ by 0.05 e or more.", "A Bader charge is not an oxidation state: in a salt it's usually smaller, and in an alloy it also counts how the atoms share the space.", "Our own script averages the atoms' charges, and gives any maximum of the density on a bond between two like atoms of a non-metal or metalloid to those atoms.", "The remaining notes are on the crystal's structure and ground state.", "In a crystal of molecules, the gap in r²SCAN+rVV10 was typically 35 to 45% narrower than by G₀W₀ in our tests."], "structure": {"cell": {"a": 9.224, "b": 7.824, "c": 12.845, "beta": 129.54}, "sites": [["N", "4e", 0.2037, 0.1597, 0.0356], ["H", "4e", 0.0045, 0.1279, 0.2008], ["H", "4e", 0.0342, 0.1287, 0.4649], ["H", "4e", 0.1077, 0.5481, 0.743], ["H", "4e", 0.289, 0.5696, 0.0187], ["H", "4e", 0.3485, 0.1078, 0.812], ["H", "4e", 0.4002, 0.5562, 0.8805], ["Zn", "2a", 0, 0, 0], ["C", "4e", 0.1739, 0.1741, 0.5094], ["C", "4e", 0.2846, 0.6309, 0.3208], ["C", "4e", 0.3139, 0.0661, 0.538], ["C", "4e", 0.3672, 0.6052, 0.6093], ["C", "4e", 0.37, 0.0872, 0.0897], ["C", "4e", 0.4804, 0.6872, 0.38], ["C", "4e", 0.4862, 0.1373, 0.5935], ["O", "4e", 0.0935, 0.0605, 0.2], ["O", "4e", 0.1762, 0.7368, 0.3105], ["O", "4e", 0.2219, 0.6672, 0.583], ["O", "4e", 0.2311, 0.025, 0.7831], ["O", "4e", 0.4925, 0.1958, 0.8502]], "relaxed_in": "r²SCAN+rVV10", "starting_structure": "a measured one from the Crystallography Open Database"}, "values": {"mean_charges_e": {"N": -1.33, "H": 0.38, "Zn": 1.38, "C": 0.65, "O": -1.25}, "charges_of_unlike_sites_e": {"H1": 0.63, "H2": 0.11, "H3": 0.63, "H4": 0.14, "H5": 0.66, "H6": 0.13, "C1": 0.57, "C2": 1.72, "C3": 0.0, "C4": 1.75, "C5": 0.54, "C6": 0.0, "C7": -0.01}, "mean_basin_volumes_Å3": {"N": 12.6, "H": 3.5, "Zn": 9.0, "C": 8.4, "O": 16.3}}, "ground_state": {"method": "r²SCAN+rVV10", "program": "our DFT code", "energy_above_hull_meV_per_atom": 174, "magnetic_order": "none"}, "notes_on_the_results": {"notes": ["The remaining notes are on the crystal's structure and ground state.", "Its volume ends 5% smaller than in the measured structure from which it began. The calculation leaves out thermal and zero-point expansion."]}, "run_times": {"this_property": ["Our DFT code, r²SCAN+rVV10 single point with Bader charges (78 atoms, 54 k-points): 68 s on 16 vCPUs (Intel Xeon)."]}}